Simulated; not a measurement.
{"material": "amorphous SiO₂/largely crystalline HfO₂ with an oxide layer of 50% Hg and 50% Zr", "family": "dipole layers between amorphous silica and largely crystalline hafnia", "design": {"dopant": "Zr", "codopant": "Hg", "share": 50}, "added_cations_1e14_per_cm2": {"Hg": 3.63, "Zr": 3.63}, "method": "Learned potentials made this structure. NEP89 quenched the two films, and PET-MAD relaxed them, and then, with every mass set to 25 u, melted the middle of the stack at 5000 K, held it at 3200 K for 4.5 ps, cooled it to 1400 K in 9 ps and then to 100 K, and relaxed it. r²SCAN at 500 eV (PAW, Γ point, dipole correction) then relaxed it for up to 12 steps, towards 0.12 eV/Å. Atoms tagged 0 stayed where the potentials put them, and those tagged 2 moved as one body. The undoped stacks' and crystalline oxides' values were calculated beforehand in the DFT code, with the same PAW files. A threshold shift is the vacuum step of a blank, which is the same stack with a layer of HfO₂, less this stack's.", "check_against_measurements": "This method missed its check: for six elements, differences between mean shifts were 0.32 V off, where 0.25 was allowed and predicting no change gives 0.44. That supports a large change's direction, and not its size. The other quantities are unchecked. No measured shift was compared for Hg. No measured shift was compared for Zr.", "limits": "There is no silicon channel, gate metal or fixed charge, and the layer was put at the interface by hand. The potentials have no explicit long-range electrostatics. PET-MAD's energies favour large dipoles more than r²SCAN's do, so it probably exaggerates differences between layers. The slab's free faces can set its gap. The melt's height is fixed by an assumed volume for each oxide, which the added thickness mostly repeats.", "note": "This is one small glass. Its step scatters from glass to glass by 0.6 to 1.2 V, depending on the layer, so only the mean of many is a prediction. A state's shares are as the DFT code divides it among the atoms, and another division would give other shares.", "zero_of_the_shifts": "The blank only adds HfO₂ to HfO₂, which should shift nothing, yet its vacuum step lies 0.26 ± 0.05 V from that of the stack with no layer, for an unknown cause. So the zero of these shifts is unsure by about that much, and those from the blank were mostly more negative than the measured ones.", "r2SCAN": {"vacuum_step_hafnia_less_silica_eV": -0.91, "slab_gap_eV": 0.656, "highest_filled_state_shares": {"O": 0.95, "Si": 0.0, "Hf": 0.05, "Hg": 0.0, "Zr": 0.0}, "lowest_empty_state_shares": {"O": 0.47, "Si": 0.0, "Hf": 0.02, "Hg": 0.51, "Zr": 0.0}, "threshold_shift_V": -0.38, "largest_force_left_eV_per_angstrom": 0.36, "dopants": {"Hg": {"effective_coordination_number": 2.89, "oxygen_bond_angstrom": 2.414, "share_of_its_oxygens_on_Si": 0.33, "share_of_its_oxygens_on_Hf": 0.67}, "Zr": {"effective_coordination_number": 5.24, "oxygen_bond_angstrom": 2.073, "share_of_its_oxygens_on_Si": 0.28, "share_of_its_oxygens_on_Hf": 0.61}}, "Si_O_Si_bridges": 44, "oxygens_on_one_Si": 8, "O_O_bonds": 1}, "structure_from_the_learned_potentials": {"cell_angstrom": [10.5, 10.5, 29.0], "elements": "O Si O Si O O O Si Si Si Si O O O O O O O Si O O O O O O O O Si Si O O O Si Si Si Si O O O O O Si O Si Si O O Si O O O Si Si Si O O Si O O O O O O O O O O Si Si O O Si O O O Hf Hf O O O O Hf Hf O O Hf O O O Hf Hf O Hf O O O O O O Hf Hf Hf O Hf Hf O O O O O O O O O Hf Hf Hf O O O O Hf Hf O O O Hf O O Hf O Hf Hf O Hf O O O O Hf O O O O Hg O O O Hg O O O O O O O O Zr Zr O Zr Hg Hg Zr", "tags": "00011100100010000111001100100010110000110000111000011111110011111011111012211122112222122111112111222211121111111112222122222211112121212212222211111111111111111111", "positions_angstrom": [[5.39, 8.342, 5.764], [2.246, 3.444, 5.848], [2.34, 6.485, 7.832], [2.599, 9.183, 11.204], [8.949, 5.308, 10.51], [7.566, 8.111, 15.111], [1.194, 2.421, 5.13], [0.856, 8.887, 6.346], [8.944, 4.08, 9.453], [4.861, 2.137, 6.462], [2.404, 6.354, 6.203], [0.125, 1.775, 7.455], [9.648, 9.509, 10.319], [1.341, 10.381, 5.909], [5.27, 7.155, 8.079], [6.27, 3.005, 6.474], [5.158, 4.375, 8.322], [3.572, 2.959, 10.264], [3.166, 1.4, 13.512], [6.02, 2.172, 14.903], [3.773, 2.955, 5.555], [7.704, 4.504, 8.358], [2.704, 10.426, 13.923], [3.206, 2.489, 14.708], [3.962, 6.274, 5.834], [1.108, 8.76, 7.944], [2.546, 8.119, 9.957], [6.443, 4.4, 7.327], [5.823, 9.786, 6.377], [7.312, 9.922, 5.788], [7.421, 0.311, 10.214], [1.628, 7.661, 5.608], [6.087, 1.208, 13.604], [7.294, 1.814, 10.792], [0.986, 2.712, 8.435], [5.941, 8.342, 8.935], [6.418, 5.698, 6.335], [5.719, 9.681, 8.006], [3.117, 0.141, 10.692], [1.147, 9.269, 11.89], [4.353, 1.982, 8.013], [0.433, 1.247, 5.952], [5.031, 0.62, 5.904], [8.786, 10.09, 6.341], [10.041, 9.034, 11.829], [5.329, 8.353, 10.403], [3.605, 8.449, 12.25], [1.553, 7.498, 8.845], [9.752, 8.802, 6.078], [9.444, 0.815, 5.489], [1.853, 4.984, 5.512], [2.613, 1.698, 10.743], [10.235, 6.18, 10.98], [4.945, 7.618, 11.802], [9.266, 9.8, 12.993], [2.228, 2.004, 12.285], [6.157, 8.522, 14.393], [6.041, 2.529, 10.067], [0.121, 3.906, 9.082], [8.699, 10.322, 7.957], [7.557, 8.332, 9.172], [4.649, 6.035, 11.623], [6.373, 10.157, 14.097], [0.355, 6.76, 9.587], [1.423, 1.775, 9.664], [2.088, 3.343, 7.446], [0.767, 5.227, 11.796], [8.346, 9.746, 9.416], [4.789, 3.012, 9.191], [8.556, 2.716, 10.264], [4.915, 8.0, 15.268], [5.295, 6.881, 6.477], [4.655, 1.277, 12.85], [7.856, 0.637, 23.866], [7.528, 9.387, 22.052], [4.699, 6.002, 19.756], [10.005, 9.338, 19.694], [3.664, 7.723, 20.101], [10.297, 0.642, 23.815], [4.999, 9.393, 21.856], [0.278, 8.97, 15.282], [2.276, 4.019, 18.47], [1.166, 4.137, 22.341], [2.605, 4.136, 23.868], [5.046, 7.641, 23.814], [9.002, 5.887, 23.441], [0.995, 2.39, 18.309], [7.856, 4.137, 23.87], [2.279, 2.387, 22.054], [10.024, 2.396, 19.696], [7.383, 7.723, 18.54], [3.444, 9.427, 18.249], [7.396, 4.002, 18.459], [0.891, 0.623, 20.213], [2.606, 0.636, 23.867], [8.688, 2.516, 18.074], [8.891, 4.11, 19.994], [0.913, 7.617, 20.223], [7.528, 2.388, 22.054], [3.75, 5.886, 23.442], [3.751, 9.385, 23.441], [6.416, 4.138, 22.343], [6.252, 9.517, 18.251], [9.946, 5.842, 19.676], [2.221, 7.796, 18.588], [2.278, 9.387, 22.053], [5.767, 4.489, 17.218], [3.14, 5.952, 18.413], [8.862, 7.606, 19.999], [0.958, 4.225, 20.201], [0.439, 6.549, 17.968], [3.72, 4.074, 19.913], [6.153, 0.679, 20.261], [6.206, 7.632, 20.235], [4.882, 2.309, 19.695], [1.165, 0.637, 22.342], [9.002, 2.387, 23.443], [10.297, 4.142, 23.812], [10.251, 2.394, 21.857], [6.204, 4.155, 20.098], [7.857, 7.637, 23.867], [1.166, 7.637, 22.339], [9.001, 9.387, 23.442], [2.606, 7.635, 23.866], [10.25, 9.396, 21.856], [10.249, 5.896, 21.856], [4.859, 9.492, 19.725], [0.925, 9.402, 18.279], [8.733, 9.156, 18.009], [4.293, 6.298, 16.427], [2.278, 5.886, 22.053], [2.172, 0.628, 18.493], [6.415, 7.637, 22.342], [6.133, 2.124, 18.034], [6.415, 0.636, 22.341], [5.509, 6.844, 17.977], [7.528, 5.886, 22.055], [10.297, 7.642, 23.812], [4.885, 5.041, 14.894], [3.751, 2.386, 23.443], [5.001, 2.393, 21.859], [5.046, 4.141, 23.814], [5.047, 0.638, 23.814], [4.999, 5.896, 21.858], [2.729, 5.546, 11.731], [2.652, 7.551, 16.476], [8.347, 0.535, 16.117], [3.044, 4.445, 16.508], [9.457, 4.52, 14.459], [0.437, 5.091, 17.822], [2.12, 0.496, 16.496], [6.103, 7.829, 12.902], [9.758, 7.42, 11.908], [3.645, 0.72, 19.957], [7.143, 1.728, 12.422], [8.924, 0.603, 19.686], [3.569, 2.369, 17.969], [2.17, 9.368, 15.544], [7.676, 0.59, 18.005], [8.195, 5.853, 18.198], [4.704, 3.099, 16.222], [6.916, 4.99, 14.44], [1.397, 3.822, 14.99], [8.953, 9.571, 14.991]]}, "structure_after_r2SCAN": {"cell_angstrom": [10.5, 10.5, 29.0], "elements": "O Si O Si O O O Si Si Si Si O O O O O O O Si O O O O O O O O Si Si O O O Si Si Si Si O O O O O Si O Si Si O O Si O O O Si Si Si O O Si O O O O O O O O O O Si Si O O Si O O O Hf Hf O O O O Hf Hf O O Hf O O O Hf Hf O Hf O O O O O O Hf Hf Hf O Hf Hf O O O O O O O O O Hf Hf Hf O O O O Hf Hf O O O Hf O O Hf O Hf Hf O Hf O O O O Hf O O O O Hg O O O Hg O O O O O O O O Zr Zr O Zr Hg Hg Zr", "tags": "00011100100010000111001100100010110000110000111000011111110011111011111012211122112222122111112111222211121111111112222122222211112121212212222211111111111111111111", "positions_angstrom": [[5.39, 8.342, 5.764], [2.246, 3.444, 5.848], [2.34, 6.485, 7.832], [2.574, 9.221, 11.218], [8.995, 5.254, 10.56], [7.439, 8.541, 15.232], [1.194, 2.421, 5.13], [0.856, 8.887, 6.346], [8.966, 4.089, 9.419], [4.861, 2.137, 6.462], [2.404, 6.354, 6.203], [0.125, 1.775, 7.455], [9.66, 9.455, 10.306], [1.341, 10.381, 5.909], [5.27, 7.155, 8.079], [6.27, 3.005, 6.474], [5.158, 4.375, 8.322], [3.581, 2.985, 10.227], [3.319, 1.72, 13.33], [6.085, 2.624, 14.656], [3.773, 2.955, 5.555], [7.704, 4.504, 8.358], [3.037, 10.746, 13.869], [3.323, 2.92, 14.416], [3.962, 6.274, 5.834], [1.108, 8.76, 7.944], [2.501, 8.13, 9.995], [6.443, 4.4, 7.327], [5.823, 9.786, 6.377], [7.312, 9.922, 5.788], [7.436, 0.291, 10.214], [1.628, 7.661, 5.608], [6.179, 1.566, 13.433], [7.356, 1.832, 10.68], [0.986, 2.712, 8.435], [5.941, 8.342, 8.935], [6.418, 5.698, 6.335], [5.719, 9.681, 8.006], [3.118, 0.167, 10.697], [1.133, 9.33, 11.943], [4.353, 1.982, 8.013], [0.433, 1.247, 5.952], [5.031, 0.62, 5.904], [8.786, 10.09, 6.341], [10.026, 9.024, 11.837], [5.288, 8.433, 10.377], [3.611, 8.526, 12.262], [1.553, 7.498, 8.845], [9.752, 8.802, 6.078], [9.444, 0.815, 5.489], [1.853, 4.984, 5.512], [2.622, 1.722, 10.683], [10.281, 6.155, 10.996], [4.985, 7.761, 11.812], [9.15, 9.762, 12.949], [2.206, 2.112, 12.196], [6.172, 8.915, 14.25], [6.077, 2.529, 10.002], [0.121, 3.906, 9.082], [8.699, 10.322, 7.957], [7.553, 8.314, 9.178], [4.747, 6.162, 11.712], [6.374, 10.524, 13.972], [0.374, 6.717, 9.59], [1.423, 1.755, 9.635], [2.088, 3.343, 7.446], [0.844, 5.272, 11.866], [8.357, 9.724, 9.411], [4.803, 3.013, 9.171], [8.62, 2.664, 10.108], [4.82, 8.438, 14.933], [5.295, 6.881, 6.477], [4.775, 1.663, 12.616], [7.829, 1.369, 23.319], [7.501, 10.119, 21.506], [4.735, 6.663, 19.244], [9.965, 10.034, 19.155], [3.648, 8.465, 19.539], [10.27, 1.374, 23.268], [4.972, 10.126, 21.309], [0.343, 9.474, 15.054], [2.273, 4.701, 18.038], [1.138, 4.869, 21.794], [2.578, 4.868, 23.321], [5.019, 8.374, 23.268], [8.974, 6.619, 22.894], [0.914, 3.12, 17.767], [7.829, 4.869, 23.323], [2.251, 3.119, 21.506], [9.952, 3.13, 19.171], [7.306, 8.445, 17.842], [3.367, 10.155, 17.541], [7.33, 4.734, 17.97], [0.836, 1.378, 19.658], [2.579, 1.368, 23.32], [8.634, 3.276, 17.529], [8.796, 4.82, 19.504], [0.821, 8.307, 19.674], [7.501, 3.121, 21.507], [3.723, 6.619, 22.895], [3.724, 10.118, 22.894], [6.388, 4.871, 21.796], [6.251, 10.274, 17.661], [9.797, 6.57, 19.219], [2.201, 8.418, 18.145], [2.251, 10.119, 21.506], [5.532, 5.234, 16.955], [3.125, 6.579, 17.986], [8.782, 8.366, 19.363], [0.868, 4.974, 19.613], [0.438, 7.049, 17.545], [3.688, 4.719, 19.467], [6.131, 1.387, 19.697], [6.192, 8.37, 19.647], [4.836, 2.966, 19.221], [1.138, 1.369, 21.795], [8.975, 3.12, 22.896], [10.27, 4.875, 23.265], [10.224, 3.126, 21.31], [6.162, 4.906, 19.6], [7.829, 8.369, 23.32], [1.139, 8.37, 21.792], [8.974, 10.119, 22.895], [2.578, 8.368, 23.318], [10.223, 10.128, 21.309], [10.222, 6.628, 21.309], [4.856, 10.174, 19.156], [0.928, 10.056, 17.776], [8.761, 9.838, 17.293], [4.226, 6.821, 16.015], [2.251, 6.618, 21.506], [2.111, 1.322, 18.045], [6.388, 8.369, 21.794], [6.08, 2.855, 17.488], [6.388, 1.369, 21.794], [5.422, 7.609, 17.468], [7.501, 6.618, 21.508], [10.27, 8.374, 23.265], [4.97, 5.448, 14.526], [3.724, 3.118, 22.896], [4.973, 3.125, 21.312], [5.019, 4.873, 23.267], [5.02, 1.371, 23.266], [4.972, 6.628, 21.311], [2.816, 5.633, 11.816], [2.553, 8.056, 16.099], [8.43, 1.258, 15.579], [2.974, 5.006, 16.026], [9.66, 5.371, 14.625], [0.399, 5.682, 17.13], [1.748, 1.351, 16.027], [6.232, 8.094, 12.816], [9.798, 7.395, 11.931], [3.611, 1.339, 19.453], [7.303, 1.928, 12.308], [8.896, 1.295, 19.064], [3.494, 2.995, 17.531], [2.163, 9.959, 15.438], [7.652, 1.348, 17.418], [8.14, 6.544, 17.657], [4.736, 3.668, 15.843], [6.996, 5.511, 14.081], [1.288, 3.456, 15.279], [8.971, 9.976, 14.985]]}, "run_times": ["melt and quench of 2 cells with the learned potential PET-MAD, 64 runs (164 atoms): 2,432 to 6,068 s each on 4 vCPUs (AMD EPYC, Intel Xeon).", "r²SCAN relaxation, 117 runs (164 atoms): 139 to 2,108 s each on 16 vCPUs (AMD EPYC, Intel Xeon).", "HSE06 single point, 2 runs (164 atoms): 415 to 482 s each on 16 vCPUs (AMD EPYC)."]}